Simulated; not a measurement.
{"formula": "Sr2HfS4", "space_group": "P2_1/m", "property": "effective masses", "method": {"name": "r²SCAN+rVV10 without spin–orbit coupling or phonons, as the bare bands' conductivity masses, averaged over each edge's carriers at 300 K", "program": "The DFT code and BoltzTraP2 26.3.1", "known_error": "In our tests against HSE06 with spin–orbit coupling, r²SCAN's mean masses were 8% off for the electrons of 12 semiconductors and 13% off for the holes of nine, which were mostly too light."}, "notes": ["A carrier's mass is the harmonic mean over directions.", "The distance to the next band is the least at one k-point, among the states within 0.1 eV of the edge.", "Coordinates of k are in the reciprocal axes of the conventional cell.", "The remaining notes are on the crystal's structure and ground state.", "The gap in r²SCAN+rVV10 is typically 20 to 30% too narrow, by our tests."], "caution": "The crystal's structure or ground state is in some doubt; see the notes after the results.", "structure": {"cell": {"a": 6.989, "b": 6.869, "c": 8.274, "beta": 108.07}, "sites": [["Sr", "2e", 0.2079, 0.25, 0.0518], ["Sr", "2e", 0.2556, 0.25, 0.5614], ["Hf", "2e", 0.7543, 0.25, 0.1937], ["S", "2e", 0.5559, 0.25, 0.3778], ["S", "2e", 0.5635, 0.25, 0.9038], ["S", "4f", 0.0064, 0.0065, 0.7436]], "relaxed_in": "r²SCAN+rVV10", "starting_structure": "a calculated one from the Alexandria database"}, "values": {"electron_mass_mₑ": 0.68, "electron_masses_by_direction_mₑ": {"at 9° from c": 0.47, "along b": 0.79, "at 9° from the normal to the bc plane": 0.98}, "electron_density_of_states_mass_mₑ": 0.68, "effective_density_of_conduction_states_at_300_K_per_cm3": 1.4e+19, "conduction_bottom_at": "zone-boundary point k = (0.5, 0, 0)", "distance_to_the_next_conduction_band_eV": 0.4, "hole_mass_mₑ": 1.3, "hole_masses_by_direction_mₑ": {"along b": 0.54, "at 8° from [10−1]": 3.1, "at 18° from [101]": 4.7}, "hole_density_of_states_mass_mₑ": 2.3, "effective_density_of_valence_states_at_300_K_per_cm3": 8.6e+19, "valence_top_at": "zone-boundary point k = (0.5, 0, 0)", "distance_to_the_next_valence_band_eV": 0.2}, "ground_state": {"method": "r²SCAN+rVV10", "program": "dft", "energy_above_hull_meV_per_atom": 142, "magnetic_order": "none"}, "notes_on_the_results": {"notes": ["The remaining notes are on the crystal's structure and ground state.", "Another structure of this formula, one from Alexandria in space group Pbam, lies 112 meV per atom below the crystal."]}, "run_times": {"this_property": ["r²SCAN+rVV10 single point with band energies, 5 runs (14 atoms, 24 k-points): from 10 s (bands at 48 k-points) to 19 s (bands at 320 k-points) on 16 vCPUs (AMD EPYC), summing to 69 s.", "BoltzTraP2, band interpolation and Boltzmann transport (14 atoms, 5 bands, 476 irreducible k-points): 5 s on 4 vCPUs (AMD EPYC).", "Together these used 19 vCPU-minutes."]}}